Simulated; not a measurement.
{"formula": "La2Ni3Zn", "space_group": "Fmmm", "property": "relaxed structure and formation energy", "method": {"name": "r²SCAN", "program": "dft", "known_error": "On alloys and other crystals with few anions or none in our tests, it missed measured formation enthalpies by 0.05 eV per atom and volumes by 1.5% on average. Its competing phases and elements may have used any of our builds. Put on one zero, their energies agreed within 0.13 meV per atom in nine of ten, but about one magnetic run in fifty ended in another state."}, "notes": ["A learned potential took the relaxation's first steps, and DFT finished it. No distortion of lower symmetry was looked for, except any that an order of spins or orbitals brings, so the crystal may be unstable against one.", "The hull is built from a list of measured and predicted phases of these elements, in the same method. Most of those were relaxed by a learned potential and then loosely by DFT, which in a few left the potential's cell as it was.", "In our tests the cohesive energies of 22 transition metals missed by 0.4 eV per atom on average, and a compound carries its elements' errors in proportion.", "The states at the Fermi level are averaged over about 0.1 eV.", "A label such as La1 counts that element's sites, in the structure's order.", "The formation energy is relative to double hcp La, ferromagnetic fcc Ni and hcp Zn.", "Our list of phases has no other structure of this formula, so none was compared."], "caution": "Some of these results are doubtful; see the notes after them.", "structure": {"cell": {"a": 8.043, "b": 8.304, "c": 14.357}, "sites": [["La", "8f", 0.25, 0.25, 0.25], ["La", "8g", 0.2454, 0, 0], ["Ni", "8i", 0, 0, 0.1648], ["Ni", "16m", 0, 0.2465, 0.0821], ["Zn", "8i", 0, 0, 0.3341]], "relaxed_in": "r²SCAN", "before_relaxation": {"source": "a calculated one from the Alexandria database", "space_group": "Fmmm", "cell": {"a": 7.929, "b": 8.429, "c": 14.527}, "sites": [["La", "8f", 0.25, 0.25, 0.25], ["La", "8g", 0.2447, 0, 0], ["Ni", "8i", 0, 0, 0.1653], ["Ni", "16m", 0, 0.2469, 0.0826], ["Zn", "8i", 0, 0, 0.3343]]}}, "values": {"formation_energy_eV_per_atom": -0.277, "energy_above_hull_meV_per_atom": 49, "cohesive_energy_eV_per_atom": 4.16, "band_gap_eV": 0.0, "states_at_fermi_level_per_eV_per_atom": 0.95, "unenhanced_sommerfeld_coefficient_mJ_per_K2_per_mol_of_atoms": 2.25, "density_g_per_cm3": 7.19, "volume_Å3_per_atom": 19.98, "magnetic_order": "none", "kind_of_order_is_decided_in_this_method": false, "dimensions_of_bonding": 3, "is_polar": false, "nearest_neighbours_Å": {"Ni–Ni": 2.36, "Ni–Zn": 2.43, "La–Ni": 3.08, "La–Zn": 3.13}, "neighbours": {"La1": "4 Zn at 3.13 Å, 8 Ni at 3.14 Å and 2 La at 4.02 Å", "La2": "10 Ni (6 at 3.08 and 4 at 3.16 Å), 2 Zn at 3.14 Å and 1 La at 3.95 Å", "Ni1": "2 Ni at 2.37 Å, 1 Zn at 2.43 Å and 6 La (2 at 3.08 and 4 at 3.14 Å)", "Ni2": "2 Ni at 2.36 and 2.37 Å, 1 Zn at 2.43 Å and 6 La (2 at 3.08, 2 at 3.14 and 2 at 3.16 Å)", "Zn": "3 Ni at 2.43 Å and 6 La (4 at 3.13 and 2 at 3.14 Å)"}, "lowest_mixture_of_other_formulas": [{"formula": "LaNi2Zn", "space_group": "R-3m", "share_of_atoms": 0.667, "formation_energy_eV_per_atom": -0.358, "structure_is_from": "OQMD"}, {"formula": "LaNi", "space_group": "Cmcm", "share_of_atoms": 0.333, "formation_energy_eV_per_atom": -0.264, "structure_is_from": "the Materials Project"}], "energy_above_that_mixture_meV_per_atom": 49}, "notes_on_the_results": {"notes": ["The relaxed crystal is itself among the listed phases, one from Alexandria.", "The magnetic order is undecided, since the lowest states are too close to rank with confidence. One of them has a net moment of 0.3 μB per formula unit, and the values are for another.", "No state is clearly lower than this one, of those found from ten collinear starts. With the two compared states relaxed and with the full k-points, this state lies 0.1 meV per Ni above parallel spins. That is so slight that the simpler state is shown by convention."]}, "run_times": {"relaxation_and_ground_state": ["The learned potential PET-OMat, first guess at the structure, which DFT may not use (12 atoms): 10 s on 4 vCPUs (AMD EPYC).", "r²SCAN single point, 21 runs: from 12 s (12 atoms, 144 k-points, light settings) to 3.0 min (12 atoms, 144 k-points, spin-polarised, light settings) on 4 vCPUs, summing to 19 min.", "r²SCAN relaxation, 2 runs (12 atoms, 5 steps): 18 s (189 k-points) and 62 s (360 k-points, spin-polarised) on 16 vCPUs (AMD EPYC).", "r²SCAN relaxation (12 atoms, 360 k-points, 5 steps): 4.0 min on 4 vCPUs (AMD EPYC 7R43).", "r²SCAN single point with band energies (12 atoms, 192 k-points, bands at 160 k-points): 32 s on 4 vCPUs (Intel Xeon 6975P-C).", "Together these used 1.9 vCPU-hours."]}}